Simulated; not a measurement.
{"fragment": "CH2CH", "formula": "C2H3", "face": "Ti₅Si₃(0001)", "about": "Part of a network of reactions for the thermal atomic layer deposition of Ti5Si3 on itself. The slab was cut from the crystal at rev-vdW-DF2's lattice (a = 7.444, c = 5.105 Å), and is 7.7 Å thick, with its lowest 53% of atoms held and Si and Ti outermost. In rev-vdW-DF2 it had the lowest surface energy of 13 endings of 3 low-index faces that aren't polar, each in its smallest cell, at chemical potentials midway between those of the film's equilibria with its two neighbouring solids. It's a magnet in rev-vdW-DF2, with up to 0.3 μB on an atom, and the learned potentials that proposed its structures take no spin. In rev-vdW-DF2's tests of this slab with Cl, CO and an adatom, a finer k-mesh than the energies' moved an energy of adsorption by up to 0.005 eV (0.2%), and more held layers by 0.08 eV (3.8%), where the percentages are of those energies' mean size. The moments lie in the slab's held underside, and the calculated crystal has none. They vary by a few μB a cell with the method and the k-mesh, at little cost in energy. r²SCAN+rVV10 would make the clean slab a stronger magnet, and 10 meV an atom lower than without spin, but that state isn't used.", "method": "Plane-wave PAW DFT. rev-vdW-DF2 made the structures and vibrations, from starts that learned potentials proposed, and r²SCAN+rVV10, optB88-vdW and RPBE are single points on those structures. optB88-vdW is close kin to rev-vdW-DF2, so their agreement shows little, and RPBE has no dispersion, so it binds large fragments too weakly. A star marks what is adsorbed. Each fragment is alone in its cell on a clean face, where a film that grows is crowded and rough. Energies are electronic, with no zero-point energy unless they say so. The slab is Ti54Si36, with its lowest 48 atoms held, in a cell of 1.44 nm² by 25 Å, with a dipole correction. Its k-mesh is 2×2 shifted for structures and 3×3 shifted for energies, which are extrapolated from a Gaussian smearing of 0.2 eV. Each energy had a search for lower electronic states. rev-vdW-DF2's also tested for a magnet, and the other methods have spin only where it found one. Free molecules and solids were relaxed in rev-vdW-DF2 too, in cells and meshes of their own, and each method has one cutoff for them and the slab. Atoms count as bonded within 1.22 times the sum of their covalent radii plus 0.1 Å, and hollows of different stacking aren't told apart. Wavenumbers are with the slab held still, so by the reduced mass the stretch of a bond to one of its atoms is too low, by up to about half where that atom is much the lighter.", "search": "The learned potential PET-MAD relaxed 40 starts, which were made by docking it at random sites. It then tried 16 changes to the lowest. Another learned potential relaxed 96 more starts. DFT relaxed 3 of the proposed structures.", "known_errors": ["Against 9 binding energies of H, O and small molecules on Ru, Rh and Ir, derived from measurements, the mean absolute error was 0.33 eV (29% of the mean size) in rev-vdW-DF2, 0.49 (43%) in r²SCAN+rVV10, 0.33 (29%) in optB88-vdW and 0.29 (25%) in RPBE. In rev-vdW-DF2, all of them were too strong. RPBE's error is mostly that of NH₃ and two alkanes, which it binds too weakly or not at all. In rev-vdW-DF2, 7 differences between them of over 0.2 eV (0.61 on average) were 25% off, and 100% had the right sign. So rev-vdW-DF2 missed our pass mark (0.2 eV and 25%, with differences under 50% off and 85% right in sign). Trends between faces are barely tested. No measured case had a halogen, a precursor or a large ligand, or was on Mo or a compound.", "A random 75 early fragments were searched again, about three times as hard and from another seed. In rev-vdW-DF2 that found a state over 0.1 eV lower (3% of a mean formation energy) in 6 of them, by at most 0.8 eV. The larger ones among them had had about 50 to 65 starts on PET-MAD, where later ones have 112."], "first_starts_that_became_something_else_on_PET-MAD": {"C2H2* + H*": 3}, "formation_energy_eV": {"reaction": "2 CH4(g) → CH2CH* + 2.5 H2(g)", "rev-vdW-DF2": 0.68, "r²SCAN+rVV10": 0.84, "optB88-vdW": 0.79, "RPBE": 1.71, "range": "1.03 eV, 102% of their mean size (0.16 eV without RPBE)", "signs": "agree"}, "in_rev-vdW-DF2": {"bonded": "C to 3 Ti; C to 1 Si and 2 Ti; H to 1 Ti", "bonds_to_the_slab_Å": {"C1–Ti(s)": [2.08, 2.14, 2.25], "C3–Si(s)": [2.25], "C3–Ti(s)": [2.27, 2.35], "H4–Ti(s)": [2.0]}, "own_bonds_Å": {"C1–H2": 1.12, "C1–C3": 1.46, "C3–H4": 1.16, "C3–H5": 1.1}, "bader_charge_e": -1.32, "bader_charges_e": {"C1": -0.84, "H2": 0.01, "C3": -0.53, "H4": -0.03, "H5": 0.07}, "work_function_eV": {"clean": 4.54, "with_it": 4.27}, "d_band_centre_of_the_bonded_atoms_when_clean_eV": 0.95, "moment_of_the_cell_μB": {"clean": 2.07, "with_it": 1.42}, "largest_move_of_a_slab_atom_Å": 0.23, "wavenumbers_cm-1": "223 277 336 403 456 528 603 848 970 1057 1115 1490 2313 2768 2961", "poses_and_their_eV_above_it_on_the_structures_mesh": [["C to 3 Ti; C to 1 Si and 2 Ti; H to 1 Ti", 0.0], ["C to 3 Ti; H to 1 Ti; C to 1 Ti", 0.26]], "structure_Å": "C1 0.00 0.00 1.05; H2 0.69 0.38 1.85; C3 -1.13 -0.84 1.46; H4 -0.90 -1.97 1.59; H5 -1.67 -0.62 2.40; Ti(s) 0.04 -1.89 -0.18; Ti(s) -1.58 0.82 -0.15; Ti(s) 1.45 0.78 -0.23; Si(s) -2.58 -1.51 -0.12"}, "doubts": ["Some of these results are doubtful; see the notes after them."], "notes_on_the_results": {"doubts": ["It has no spin in r²SCAN+rVV10, which would make the slab a stronger magnet. Its energy includes rev-vdW-DF2's change with spin less the clean slab's, of 0.00 eV.", "It had the program's warning on its electronic state: unconfirmed state.", "In DFT 1 of its 3 starts didn't stay whole, and the lowest of those became C2H2* + H*, so this minimum may be a high and short-lived one, whose energy is no guide to how strongly the face binds it."]}, "run_times": ["a search for a fragment's poses with the learned potential PET-MAD (95 atoms): 347 s on 16 vCPUs (AMD EPYC).", "relaxations with a learned potential, and not DFT (95 atoms): 14 s on one shared H100.", "rev-vdW-DF2 relaxation of a slab, 4 runs (90 to 95 atoms): 360 to 1,809 s each on 16 vCPUs (AMD EPYC, Intel Xeon).", "rev-vdW-DF2 single point on a slab, with a search for lower electronic states, 5 runs (90 to 95 atoms): 38 to 9,352 s each on 16 vCPUs (AMD EPYC, Intel Xeon).", "r²SCAN+rVV10 single point on a slab, with a search for lower electronic states, 2 runs (90 to 95 atoms): 225 to 334 s each on 16 vCPUs (AMD EPYC, Intel Xeon).", "optB88-vdW single point on a slab, with a search for lower electronic states, 2 runs (90 to 95 atoms): 889 to 3,242 s each on 16 vCPUs (AMD EPYC, Intel Xeon).", "RPBE single point on a slab, with a search for lower electronic states, 2 runs (90 to 95 atoms): 1,175 to 1,349 s each on 16 vCPUs (AMD EPYC).", "rev-vdW-DF2 force constants of an adsorbate by finite differences in the DFT code (95 atoms): 1,247 s on 16 vCPUs (AMD EPYC)."]}